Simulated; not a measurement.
{"formula": "Ba2CaBi2", "space_group": "Cmc2_1", "property": "point defect", "of": {"defect": "La on Ba's site", "site": ["Ba", "4a", 0, 0.0361, 0]}, "method": {"name": "DD-RSH-CAM supercell at one k-point, with the atoms held where r²SCAN+rVV10 left them after a search in PBEsol, and corrected for its size", "program": "VASP 6.6.1, with our DFT code for the band gap and the permittivities, and pydefect 0.10.1 for the correction", "known_error": "Seventeen donors' levels were 0.19 eV from measured ones on average, but the six deeper than 0.1 eV were 0.4 off and the worst 1.7."}, "notes": ["Charges from +1 to −1 were calculated, in a supercell of 50 atoms whose images lie 13.2 Å apart. There, at one mean-value k-point, away from Γ, VASP relaxed eleven defect structures with PBEsol, and then, with r²SCAN+rVV10, the best at each charge that the defect held. A relaxation stops, often at its first step in the second functional, once it is predicted to gain under 4 meV more in the first or 8 meV in the second, and that gain is counted. One that runs out of steps may have up to 50 meV left. The size correction (after Kumagai and Oba) uses a static permittivity of 14.4 to 15.3 by axis. Of two sites it is on the one that is lowest at a charge of +1, by 0.23 eV in PBEsol. Its other charges were started only there, and on another site its levels may differ.", "VASP then ran DD-RSH-CAM on two of the defect's structures and on the perfect cell, with the atoms held. Those are the states that were stable in r²SCAN or might become so, with any other spin that lay lowest in PBEsol but that neither of the two could hold, and the hybrid hasn't tested any other charge. The valence-band top is the perfect cell's highest level, moved by r²SCAN's step from its k-point to the true top, and the gap of 1.5 eV is DD-RSH-CAM's by our DFT code. These values leave out spin–orbit coupling, which narrows the ground state's gap by 0.37 eV. DD-RSH-CAM's share of exact exchange falls from 100% at short range to 12% at long range, which is the inverse of the crystal's electronic permittivity, and is half way between at 0.4 Å.", "Only the nearest neighbours are listed, so longer bonds may be left out.", "A shallow level's depth isn't the hybrid's own, since the model takes its mass and permittivity from the study in r²SCAN.", "The remaining notes are on the crystal's structure and ground state.", "Without spin–orbit coupling, the gap in r²SCAN+rVV10 of a compound of Pb, Bi or Po can be far wider than the real one, as it is in PbTe and Bi₂Te₃.", "With spin–orbit coupling a gap in r²SCAN+rVV10 is usually too narrow, so it needn't be nearer the real one than the gap without."], "caution": "Some of these results are doubtful; see the notes after them.", "values": {"host_band_gap_eV": 1.47, "stable_charges": [1, 0], "transition_levels": [{"charges": "+1/0", "above_valence_band_eV": 1.45, "below_conduction_band_eV": 0.02, "kind": "shallow donor"}]}, "structure": {"cell": {"a": 5.169, "b": 19.292, "c": 8.694}, "sites": [["Ba", "4a", 0, 0.0361, 0], ["Ba", "4a", 0, 0.2018, 0.3338], ["Ca", "4a", 0, 0.404, 0.1521], ["Bi", "4a", 0, 0.1762, 0.7428], ["Bi", "4a", 0, 0.438, 0.7903]], "relaxed_in": "r²SCAN+rVV10", "starting_structure": "a calculated one from the Alexandria database"}, "ground_state": {"method": "r²SCAN+rVV10", "program": "our DFT code", "energy_above_hull_meV_per_atom": 1, "magnetic_order": "none"}, "notes_on_the_results": {"notes": ["As the Fermi level rises through the gap, the defect's charge goes from +1 to 0. (+1/0) is shallow: no deeper state of its electron was found, and a hydrogen-like model with a calculated band mass of 0.35 free-electron masses binds it by roughly 0.022 eV. No negative state was found to be stable in the gap.", "Counting from the valence-band top, the study from r²SCAN+rVV10's energies, in HSE06's gap of 1.4 eV, has (+1/0) shallow, about 0.022 eV from the conduction-band bottom by a hydrogen-like model.", "At a charge of +1, it has 5 Bi at 3.28 to 3.49 Å and 4 Ca at 3.83 to 4.16 Å, where Ba had 5 Bi at 3.51 to 3.69 Å and 4 Ca at 3.86 to 4.14 Å.", "Where La has a partly filled d or f shell, its levels are less sure, since its structures and spins come from semilocal functionals, and a hybrid too can misplace such a shell. At a charge of −1 the extra electrons spread widely from each of the search's usual starting structures that settled in PBEsol, whose conduction band lies too low. So four distorted starting structures were relaxed again at a k-point where that band lies 0.19 eV higher. None gave a settled structure with those electrons localised in the gap. A DX centre isn't ruled out."]}, "run_times": {"this_property": ["Our DFT code, r²SCAN DFPT permittivity and Born charges with their ground state (10 atoms, 48 k-points, 324-point k-mesh for the density and further k-points of its own for the field's response): 1.9 min on 16 vCPUs (AMD EPYC).", "Our DFT code, RPA@r²SCAN dielectric matrix at one q-point with its ground state (10 atoms, 3 k-points, 1,808 empty bands, 150 eV screening cutoff): 2.0 min on 16 vCPUs (Intel Xeon).", "Our DFT code, DD-RSH-CAM single point (10 atoms, 48 k-points): 3.6 min on 32 vCPUs (Intel Xeon).", "Our DFT code, DD-RSH-CAM's screened stand-in single point with band energies (10 atoms, 48 k-points, bands at 1 k-point): 2.0 min on 32 vCPUs (Intel Xeon).", "Our DFT code, r²SCAN single point, 2 runs (10 atoms): 14 s (24 k-points) and 33 s (120 k-points) on 4 vCPUs (AMD EPYC).", "Our DFT code, r²SCAN single point with band energies, 2 runs (10 atoms, 24 k-points): 16 s (bands at 8 k-points) and 36 s (bands at 49 k-points) on 4 vCPUs (AMD EPYC).", "Our DFT code, HSE06 single point with band energies (10 atoms, 48 k-points, bands at 1 k-point): 1.8 min on 32 vCPUs (AMD EPYC).", "Our DFT code, r²SCAN single point with band energies (10 atoms, 48 k-points, bands at 4 k-points): 19 s on 4 vCPUs (AMD EPYC).", "Our DFT code, r²SCAN DFPT Γ-point phonons, permittivity and Born charges with their ground state (10 atoms, 48 k-points, 324-point k-mesh for the density and further k-points of its own for the field's response): 2.6 min on 16 vCPUs (AMD EPYC).", "pydefect, finite-size charge corrections, 11 runs: 2 to 3 s each on 4 vCPUs, summing to 25 s.", "Its runs, timed or not, include those on the perfect crystal, and the semilocal search for the defect's structures."]}}